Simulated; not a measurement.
{"formula": "LiZnH3", "space_group": "P2_1/m", "property": "band gap", "method": {"name": "HSE06, without phonons or spin–orbit coupling, but for the values that name the coupling", "program": "dft", "known_error": "In our tests on crystals other than halides to which it gave 4 to 6 eV, HSE06 missed 14 measured band gaps by 0.4 eV on average, nearly always too narrow, and 28 edges of absorption by as much, either way."}, "notes": ["HSE06's band edges were sought on its k-mesh, at points where the ground state's bands lie at or near their edges, and where its own levels pointed to a narrower gap. So a place that symmetry doesn't fix is usually taken from those bands, and is only rough.", "Coordinates of k are in the reciprocal axes of the conventional cell."], "structure": {"cell": {"a": 5.202, "b": 2.81, "c": 6.759, "beta": 97.02}, "sites": [["Li", "2e", 0.1872, 0.25, 0.1475], ["Zn", "2e", 0.2958, 0.25, 0.708], ["H", "2e", 0.0721, 0.25, 0.8601], ["H", "2e", 0.5845, 0.25, 0.824], ["H", "2e", 0.7531, 0.25, 0.4367]], "relaxed_in": "r²SCAN+rVV10", "starting_structure": "a calculated one from the Alexandria database"}, "values": {"band_gap_eV": 4.54, "gap_type": "indirect, but nearly direct", "valence_top_at": "near k = (0, 0.46, 0)", "conduction_bottom_at": "near k = (0.05, 0.46, −0.16)", "least_direct_gap_eV": 4.55, "least_direct_gap_at": "near k = (0.01, 0.47, −0.01)", "band_gap_with_spin_orbit_eV": 4.54}, "ground_state": {"method": "r²SCAN+rVV10", "program": "dft", "energy_above_hull_meV_per_atom": 41, "band_gap_eV": 3.75, "magnetic_order": "none"}, "notes_on_the_results": {"notes": ["At their nearest, the two edges' k-points lie 0.15 Å⁻¹ apart.", "Spin–orbit coupling doesn't change the gap in r²SCAN on this structure, and so is taken not to change HSE06's."]}, "run_times": {"this_property": ["HSE06 single point with band energies (10 atoms, 70 k-points, bands at 11 k-points): 14 s on 16 vCPUs (Intel Xeon).", "r²SCAN single point, 2 runs (10 atoms): 4 s (96 k-points) and 11 s (360 k-points) on 4 vCPUs (Intel Xeon).", "r²SCAN single point with band energies, 4 runs (10 atoms, 96 k-points): from 7 s (bands at 8 k-points) to 12 s (bands at 193 k-points) on 4 vCPUs (Intel Xeon), summing to 36 s.", "r²SCAN+SOC single point with band energies (10 atoms, 96 k-points, with a search for the band edges over many further k-points): 4 s on 16 vCPUs (Intel Xeon).", "Together these used 8.2 vCPU-minutes.", "Of these, the runs added for a study of the band edges with spin–orbit coupling (methods run: r²SCAN, r²SCAN+SOC) used 4.5 vCPU-minutes.", "A calculation may also rest on runs that weren't added for it."]}}